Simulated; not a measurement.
{"formula": "Ti2AlB2", "space_group": "Cmmm", "property": "orbital make-up of the electronic states", "method": {"name": "r²SCAN, with Löwdin's projections of the states", "program": "our DFT code", "known_error": "In our tests on 61 crystals, our DFT code and VASP agreed within 0.05 eV on a centre and 1 point on a share nine times in ten, but another choice of orbitals often changes a share by 10 to 60% of itself, and typically moves a centre by 0.1 eV, or by 0.3 for an early metal's d and 0.7 for a metal's p."}, "notes": ["Our DFT code projects the states on free atoms' orbitals, made orthogonal by Löwdin's method, and our own script averages over energy, so counts and shares are approximate.", "A shell's centre is the mean energy of the middle 80% of its filled states, over all its element's atoms, and its marks are the means around their 10% and 90% points. Its count includes its share of the bonds, so a formally empty shell has one too.", "Energies are from the Fermi level, and states are counted down to −17 eV. A shell may have gaps between its marks, so its centre is a mean and needn't be a level. Weight in a distant band can pull a mark far out, and the centre too.", "Densities of states are of both spins, and are converged to about 5%, except beside narrow peaks and in dips. Those at the Fermi level are averaged over about 0.1 eV, so beside a steep edge they take in its tail.", "The rest of the states lies in shells that aren't named, such as most elements' outer s, or in no orbital, as between the atoms. Most metals' empty p shells aren't projected on, so their neighbours' counts and shares take in part of that weight."], "values": {"filled_shells": {"Ti 3d": {"electrons_per_atom": 2.9, "centre_eV": -2.6, "lower_mark_eV": -6.4, "upper_mark_eV": -0.6}, "Al 3p": {"electrons_per_atom": 2.2, "centre_eV": -3.77, "lower_mark_eV": -8.0, "upper_mark_eV": -1.8}, "B 2p": {"electrons_per_atom": 2.6, "centre_eV": -4.58, "lower_mark_eV": -8.8, "upper_mark_eV": -2.1}}, "states_at_the_fermi_level_per_eV_per_atom": 0.33, "mean_states_per_eV_per_atom_in_ranges_from_the_fermi_level": {"−1.5 to 0 eV": 0.29, "−0.3 to 0 eV": 0.25, "0 to 0.3 eV": 0.59, "0 to 1.5 eV": 0.64}, "shares_at_the_fermi_level_percent": {"Ti 3d": 79, "B 2p": 8, "Al 3p": 5, "the rest": 8}, "states_at_the_fermi_level_per_eV_per_atom_of_its_element": {"Ti 3d": 0.65, "Al 3p": 0.086, "B 2p": 0.067}}, "structure": {"cell": {"a": 3.041, "b": 11.283, "c": 3.301}, "sites": [["Ti", "4i", 0, 0.144, 0], ["Al", "2c", 0.5, 0, 0.5], ["B", "4j", 0, 0.2897, 0.5]], "relaxed_in": "r²SCAN", "starting_structure": "a calculated one from the Alexandria database"}, "ground_state": {"method": "r²SCAN", "program": "our DFT code", "energy_above_hull_meV_per_atom": 24, "magnetic_order": "none"}, "notes_on_the_results": {"notes": ["Within 1.5 eV of the Fermi level the density of states, per eV and atom and averaged over about 0.1 eV, is highest (1.03) at +0.50 eV. It stays above half of that from +0.12 to +1.03 eV. Within 1.5 eV of the Fermi level it is lowest (0.20) at −0.40 eV."]}, "run_times": {"this_property": ["Our DFT code, r²SCAN single point with density of states (5 atoms, 1,584 k-points, 9,680-point k-mesh for the density of states): 14 s on 16 vCPUs (AMD EPYC)."]}}